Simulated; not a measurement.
{"formula": "SrAu2Zn3", "space_group": "C2/m", "property": "Mössbauer parameters", "of": {"nucleus": "197Au"}, "method": {"name": "r²SCAN", "program": "dft", "known_error": "Those of linear gold(I) were 11 to 38% too small, and those of square-planar gold(III) up to 1.9 mm/s off, most of all where the measured one is near zero."}, "notes": ["Spin–orbit coupling is left out, which can move the gradients at and beside Au. In our tests it moved some heavy elements' by next to nothing, and Bi's in Bi₂Se₃ by over half.", "Where the asymmetry is near 1, the signs and Vzz's axis say little.", "The line was fitted to shifts from −1.47 to +2.45 mm/s, so one outside that range may be further off."], "caution": "The crystal's structure or ground state is in some doubt; see the notes after the results.", "values": {"sites": {"Au1": {"isomer_shift_mm_per_s": null, "quadrupole_splitting_mm_per_s": 2.14, "Vzz_1e21_V_per_m2": 20.0, "asymmetry": 0.26, "Vzz_axis": "at 77° to its shortest bond (to Zn)"}, "Au2": {"isomer_shift_mm_per_s": null, "quadrupole_splitting_mm_per_s": -2.2, "Vzz_1e21_V_per_m2": -18.7, "asymmetry": 0.82, "Vzz_axis": "along c (towards a neighbouring Au)"}}}, "structure": {"cell": {"a": 15.658, "b": 4.376, "c": 8.026, "beta": 116.08}, "sites": [["Sr", "4i", 0.1505, 0, 0.0799], ["Au", "4i", 0.1823, 0, 0.6583], ["Au", "4i", 0.4822, 0, 0.8176], ["Zn", "4i", 0.0152, 0, 0.3546], ["Zn", "4i", 0.3122, 0, 0.542], ["Zn", "4i", 0.4051, 0, 0.3376]], "relaxed_in": "r²SCAN", "starting_structure": "a calculated one from the Alexandria database"}, "ground_state": {"method": "r²SCAN", "program": "dft", "energy_above_hull_meV_per_atom": 41, "magnetic_order": "none"}, "notes_on_the_results": {"notes": ["The parameters are for atoms at rest. Velocities are for the γ ray of 77.3 keV. The splitting has the sign of eQVzz, for the ground level's tabulated quadrupole moment Q of +547 mb (Stone, IAEA, INDC(NDS)-0833, 2021). A site's number counts its element's sites in the structure's order.", "At Au1 the isomer shift comes out as +4.75 mm/s.", "At Au2 the isomer shift comes out as +4.94 mm/s.", "By Löwdin's projections in the DFT code, Au1's d orbitals hold 9.75 electrons, and dxy + dx²−y² − (dxz + dyz)/2 − dz² is −0.03, with z along the axis of Vzz; Au2's d orbitals hold 9.74 electrons, and dxy + dx²−y² − (dxz + dyz)/2 − dz² is 0.00, with z along the axis of Vzz. These counts move charge from anions to cations, so they compare only between sites with like neighbours, and to about 0.03 electron. A positive imbalance makes Vzz more positive, but uneven p orbitals, which aren't counted, often outweigh it.", "The isomer shift is against a source in Pt, from the density at the nucleus by a straight line that is fitted to the measured shifts of 12 sites. It misses those by nearly a fifth of their range, so the shift isn't given as a value.", "The remaining notes are on the crystal's structure and ground state.", "Another structure of this formula, one from Alexandria in space group P6/mmm, lies 9 meV per atom below the crystal."]}, "run_times": {"this_property": ["r²SCAN single point with electric field gradients (12 atoms, 800 k-points): 34 s on 16 vCPUs (Intel Xeon).", "r²SCAN single point with electric field gradients on a coarser k-mesh as a check (12 atoms, 384 k-points): 2.4 min on 4 vCPUs (Intel Xeon).", "r²SCAN single point (12 atoms, 384 k-points): 26 s on 16 vCPUs (Intel Xeon).", "Together these used 25 vCPU-minutes."]}}